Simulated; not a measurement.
{"material": "Ti(0001) on ThO₂(111) (fluorite structure)", "family": "metal films on oxides and halides", "design": {"metal": "Ti(0001)", "substrate": "ThO2(111)"}, "interface": "Ti(0001) on ThO₂(111) (fluorite structure)", "metal_structure": "hcp", "model": "A clean film on a clean face, at 0 K. It is strained to a common cell with at least six of its atoms to a layer, and never to a smaller one or a multiple of that, even where the two lattices match, so it usually meets the face at many different sites. The work of adhesion is the work to part them, or twice the metal's surface energy if that is less. The contact angle follows from it by the Young–Dupré equation.", "method": "r²SCAN+rVV10 with PAW at 450 eV, in the DFT code. The learned potential PET-MAD searched for the face's reconstruction and the film's placing, and DFT relaxed the lowest that it found, with the ceramic's lower half held and the film's outer layers rigid. There is no dipole correction. Each material's crystal and surface energy, and an insulator's band edges, were calculated once beforehand, and aren't among this design's timed runs.", "check_against_measurements": {"summary": "The work of adhesion was compared with published wetting, mostly read at second hand (Harding 1970, Ogino 1973, Li 1992, Gladkikh 2015, and others). Nearly all is of liquid drops, whose works were divided by 0.78, the median ratio of the liquids' measured tensions to the calculated surface energies. On 46 pairs, changes were 0.73 J/m² off, against 0.84 for predicting none, but changes of substrate alone were no better than predicting none, and Fe, Co and Ni on silica came out about 1 J/m² too low. So the least change is supported only for a change of metal. A single contact angle, fitted to all pairs, does better, at 0.60. Pairs that reacted in the laboratory were left out, though some are allowed here, such as Ti on MgO. The angle was not scored, and the height and the barrier are unchecked. Three pairs that were found later, on Y₂O₃ and BaTiO₃, were missed by 0.4 to 0.6 J/m², and leave those figures nearly as they are. Only 16 of the listed crystals were compared, so the rest are unchecked, as are films of Sb, Bi and compounds.", "properties": {"work of adhesion": {"bar": "missed, with an error in a change of 0.73 J/m² where at most 0.45 was allowed, and 73% of signs right where 80% were needed", "least_change_taken_as_resolved": "0.8 J/m²"}}, "failed": {"a work of adhesion's change between two substrates": "an error in a change of 0.68 J/m², against a bar of 0.45 and 0.60 for predicting no change"}}, "work_of_adhesion_J_per_m2": 2.02, "work_to_part_J_per_m2": 2.02, "work_to_part_before_sides_relax_J_per_m2": 3.47, "work_to_part_by_PET_MAD_J_per_m2": 1.68, "given_back_as_sides_relax_J_per_m2": {"film": 0.21, "ceramic": 1.25}, "contact_angle_degrees": 99, "metal_surface_energy_J_per_m2": 2.4, "ceramic_surface_energy_mean_of_both_faces_J_per_m2": 1.17, "first_layer_above_highest_ceramic_atom_angstrom": 1.24, "first_layer_to_nearest_ceramic_atom": {"Ti–O": {"least_angstrom": 2.07, "mean_angstrom": 2.16, "film_atoms": 13, "film_atoms_near_the_least": 13, "near_means_within_angstrom": 0.35}, "Ti–Th": {"least_angstrom": 3.12, "mean_angstrom": 3.28, "film_atoms": 13, "film_atoms_near_the_least": 12, "near_means_within_angstrom": 0.35}}, "in_the_top_angstrom_of_a_cell_of_the_bare_face": "1 O and 1 Th", "area_angstrom2": 94.6, "film_principal_strains": [-0.01, -0.01], "angle_as_laid_between_film_shortest_in_plane_bond_and_face_shortest_repeat_degrees": 5.2, "k_mesh": [3, 3, 1], "electron_barrier_with_HSE06_edges_eV": 1.68, "ceramic_HSE06_gap_on_its_mesh_eV": 6.26, "barrier_range_over_the_middle_atoms_eV": 0.52, "barrier_definition": "The bulk's HSE06 conduction edge, lined up on the electrostatic potential at the slab's middle atoms, less the slab's r²SCAN+rVV10 Fermi level. The range is the span of those atoms' line-ups. That span is between single sites of a thin, relaxed slab, and isn't the mean's error. In 173 test designs the innermost atoms alone moved the mean by at most about 0.25 eV.", "bulk_HSE06_and_r2SCAN_edges_seconds_on_16_CPUs": 8, "structure_relaxed_by_PET_MAD": {"cell_angstrom": [[-1.975, 10.264, 0.0], [-7.901, -6.842, 0.0], [0.0, 0.0, 28.169]], "elements": ["O", "O", "O", "O", "O", "O", "O", "Th", "Th", "Th", "Th", "Th", "Th", "Th", "O", "O", "O", "O", "O", "O", "O", "O", "O", "O", "O", "O", "O", "O", "Th", "Th", "Th", "Th", "Th", "Th", "Th", "O", "O", "O", "O", "O", "O", "O", "O", "O", "O", "O", "O", "O", "O", "Th", "Th", "Th", "Th", "Th", "Th", "Th", "O", "O", "O", "O", "O", "O", "O", "Ti", "Ti", "Ti", "Ti", "Ti", "Ti", "Ti", "Ti", "Ti", "Ti", "Ti", "Ti", "Ti", "Ti", "Ti", "Ti", "Ti", "Ti", "Ti", "Ti", "Ti", "Ti", "Ti", "Ti", "Ti", "Ti", "Ti", "Ti", "Ti", "Ti", "Ti", "Ti", "Ti", "Ti", "Ti", "Ti", "Ti", "Ti", "Ti", "Ti", "Ti", "Ti", "Ti", "Ti", "Ti", "Ti", "Ti", "Ti", "Ti", "Ti", "Ti", "Ti"], "positions_angstrom": [[-3.952, 2.282, 5.5], [-1.977, 5.703, 5.5], [-7.902, 2.282, 5.5], [-1.977, -1.14, 5.5], [-7.902, -4.561, 5.5], [-5.927, -1.14, 5.5], [-5.927, 5.703, 5.5], [-5.928, 1.142, 6.263], [-3.953, 4.563, 6.263], [-1.977, 7.984, 6.263], [-3.953, -2.28, 6.263], [-1.977, 1.142, 6.263], [-7.903, -2.28, 6.263], [-7.903, 4.563, 6.263], [-7.902, -0.0, 7.082], [-5.927, 3.421, 7.082], [-3.952, 6.842, 7.082], [-5.927, -3.421, 7.082], [-3.952, -0.0, 7.082], [-1.977, 3.421, 7.082], [-0.001, -0.0, 7.082], [-5.926, 1.14, 8.637], [-3.951, 4.561, 8.637], [-1.975, 7.982, 8.637], [-3.951, -2.281, 8.637], [-1.975, 1.14, 8.637], [-7.901, -2.281, 8.637], [-7.901, 4.561, 8.637], [-7.901, -0.0, 9.46], [-5.926, 3.421, 9.46], [-3.95, 6.842, 9.46], [-5.926, -3.421, 9.46], [-3.95, -0.0, 9.46], [-1.975, 3.421, 9.46], [0.0, 0.0, 9.46], [-4.001, 2.311, 10.306], [-1.979, 5.647, 10.309], [-7.862, 2.302, 10.31], [-1.98, -1.189, 10.307], [-7.944, -4.538, 10.307], [-5.925, -1.138, 10.314], [-5.887, 5.731, 10.302], [-8.099, 0.083, 11.933], [-5.921, 3.524, 12.105], [-3.879, 6.784, 12.106], [-5.91, -3.628, 11.924], [-3.771, 0.132, 11.934], [-2.062, 3.374, 12.115], [-9.882, 3.416, 11.928], [-4.041, 2.277, 12.758], [-1.929, 5.634, 12.768], [-7.92, 2.276, 12.75], [-1.973, -1.134, 12.75], [-7.899, -4.576, 12.752], [-5.932, -1.134, 12.636], [-5.919, 5.79, 12.742], [-5.939, 1.032, 13.323], [-3.862, 4.514, 14.485], [-2.044, 8.417, 14.161], [-4.047, -2.213, 13.32], [-1.524, 0.97, 14.183], [-7.801, -2.244, 13.318], [-8.242, 4.265, 14.159], [-16.045, -1.04, 15.644], [-14.154, 1.239, 15.303], [-17.496, 1.364, 15.297], [-9.854, 3.399, 15.421], [-12.798, 3.702, 15.649], [-15.711, 4.211, 15.307], [-10.629, 10.977, 15.648], [-11.11, 5.847, 15.764], [-14.072, 6.356, 15.85], [-16.961, 6.734, 15.737], [-12.258, 8.518, 15.863], [-13.053, -1.28, 15.795], [-11.352, 1.065, 15.743], [-14.584, -0.32, 17.932], [-12.917, 1.948, 17.923], [-15.779, 2.263, 17.687], [-16.316, -2.667, 17.923], [-11.247, 4.264, 17.936], [-14.142, 4.561, 17.964], [-16.943, 4.911, 17.916], [-9.574, 6.795, 17.92], [-12.453, 6.934, 18.025], [-15.36, 7.311, 18.002], [-10.684, 9.378, 17.968], [-13.6, 9.634, 18.005], [-9.916, 1.758, 17.931], [-16.08, -1.079, 20.356], [-14.409, 1.289, 20.356], [-17.296, 1.553, 20.356], [-9.851, 3.395, 20.356], [-12.738, 3.658, 20.356], [-15.625, 3.921, 20.356], [-10.61, 11.027, 20.356], [-11.066, 6.027, 20.356], [-13.953, 6.29, 20.356], [-16.84, 6.553, 20.356], [-12.282, 8.658, 20.356], [-13.194, -1.342, 20.356], [-11.522, 1.026, 20.356], [-14.561, -0.377, 22.669], [-12.89, 1.991, 22.669], [-15.776, 2.254, 22.669], [-16.232, -2.746, 22.669], [-11.218, 4.36, 22.669], [-14.105, 4.623, 22.669], [-16.992, 4.886, 22.669], [-9.547, 6.728, 22.669], [-12.434, 6.992, 22.669], [-15.321, 7.255, 22.669], [-10.762, 9.36, 22.669], [-13.649, 9.623, 22.669], [-10.003, 1.728, 22.669]]}, "structure_relaxed_by_DFT": {"cell_angstrom": [[-1.975, 10.264, 0.0], [-7.901, -6.842, 0.0], [0.0, 0.0, 28.169]], "elements": ["O", "O", "O", "O", "O", "O", "O", "Th", "Th", "Th", "Th", "Th", "Th", "Th", "O", "O", "O", "O", "O", "O", "O", "O", "O", "O", "O", "O", "O", "O", "Th", "Th", "Th", "Th", "Th", "Th", "Th", "O", "O", "O", "O", "O", "O", "O", "O", "O", "O", "O", "O", "O", "O", "Th", "Th", "Th", "Th", "Th", "Th", "Th", "O", "O", "O", "O", "O", "O", "O", "Ti", "Ti", "Ti", "Ti", "Ti", "Ti", "Ti", "Ti", "Ti", "Ti", "Ti", "Ti", "Ti", "Ti", "Ti", "Ti", "Ti", "Ti", "Ti", "Ti", "Ti", "Ti", "Ti", "Ti", "Ti", "Ti", "Ti", "Ti", "Ti", "Ti", "Ti", "Ti", "Ti", "Ti", "Ti", "Ti", "Ti", "Ti", "Ti", "Ti", "Ti", "Ti", "Ti", "Ti", "Ti", "Ti", "Ti", "Ti", "Ti", "Ti", "Ti", "Ti"], "positions_angstrom": [[-3.952, 2.282, 5.5], [-1.977, 5.703, 5.5], [-7.902, 2.282, 5.5], [-1.977, -1.14, 5.5], [-7.902, -4.561, 5.5], [-5.927, -1.14, 5.5], [-5.927, 5.703, 5.5], [-5.928, 1.142, 6.263], [-3.953, 4.563, 6.263], [-1.977, 7.984, 6.263], [-3.953, -2.28, 6.263], [-1.977, 1.142, 6.263], [-7.903, -2.28, 6.263], [-7.903, 4.563, 6.263], [-7.902, -0.0, 7.082], [-5.927, 3.421, 7.082], [-3.952, 6.842, 7.082], [-5.927, -3.421, 7.082], [-3.952, -0.0, 7.082], [-1.977, 3.421, 7.082], [-0.001, -0.0, 7.082], [-5.926, 1.14, 8.637], [-3.951, 4.561, 8.637], [-1.975, 7.982, 8.637], [-3.951, -2.281, 8.637], [-1.975, 1.14, 8.637], [-7.901, -2.281, 8.637], [-7.901, 4.561, 8.637], [-7.901, 0.0, 9.46], [-5.926, 3.421, 9.46], [-3.95, 6.842, 9.46], [-5.926, -3.421, 9.46], [-3.95, 0.0, 9.46], [-1.975, 3.421, 9.46], [0.0, 0.0, 9.46], [-3.991, 2.305, 10.274], [-1.975, 5.654, 10.274], [-7.865, 2.298, 10.277], [-1.977, -1.181, 10.277], [-7.934, -4.54, 10.277], [-5.925, -1.14, 10.286], [-5.885, 5.725, 10.274], [-8.093, 0.079, 11.856], [-5.912, 3.514, 11.977], [-3.876, 6.782, 11.976], [-5.899, -3.63, 11.855], [-3.781, 0.127, 11.857], [-2.061, 3.384, 11.98], [-9.875, 3.419, 11.855], [-4.018, 2.272, 12.729], [-1.932, 5.646, 12.732], [-7.898, 2.268, 12.718], [-1.983, -1.139, 12.718], [-7.891, -4.557, 12.72], [-5.924, -1.141, 12.618], [-5.902, 5.766, 12.726], [-5.935, 1.07, 13.19], [-3.932, 4.552, 14.333], [-2.041, 8.428, 14.11], [-4.003, -2.238, 13.188], [-1.54, 0.967, 14.117], [-7.833, -2.259, 13.188], [-8.252, 4.271, 14.111], [-15.988, -1.034, 15.596], [-14.131, 1.241, 15.24], [-17.523, 1.348, 15.238], [-9.868, 3.412, 15.333], [-12.834, 3.765, 15.596], [-15.731, 4.236, 15.24], [-10.663, 10.934, 15.596], [-11.096, 5.902, 15.772], [-14.156, 6.378, 15.763], [-16.971, 6.663, 15.767], [-12.263, 8.477, 15.763], [-13.049, -1.201, 15.749], [-11.407, 1.098, 15.767], [-14.576, -0.298, 17.892], [-12.975, 1.979, 17.86], [-15.792, 2.272, 17.627], [-16.377, -2.618, 17.85], [-11.265, 4.212, 17.853], [-14.173, 4.603, 17.898], [-16.946, 4.86, 17.859], [-9.551, 6.825, 17.862], [-12.515, 6.922, 17.933], [-15.377, 7.376, 17.928], [-10.719, 9.35, 17.898], [-13.558, 9.624, 17.929], [-9.86, 1.8, 17.851], [-16.093, -1.064, 20.274], [-14.422, 1.304, 20.274], [-17.309, 1.568, 20.274], [-9.864, 3.41, 20.274], [-12.751, 3.673, 20.274], [-15.638, 3.936, 20.274], [-10.624, 11.042, 20.274], [-11.079, 6.042, 20.274], [-13.966, 6.305, 20.274], [-16.853, 6.568, 20.274], [-12.295, 8.673, 20.274], [-13.207, -1.327, 20.274], [-11.535, 1.041, 20.274], [-14.574, -0.362, 22.587], [-12.903, 2.006, 22.587], [-15.79, 2.27, 22.587], [-16.246, -2.731, 22.587], [-11.231, 4.375, 22.587], [-14.118, 4.638, 22.587], [-17.005, 4.901, 22.587], [-9.56, 6.743, 22.587], [-12.447, 7.007, 22.587], [-15.334, 7.27, 22.587], [-10.776, 9.375, 22.587], [-13.662, 9.638, 22.587], [-10.016, 1.743, 22.587]]}, "notes_on_the_results": {"warnings": ["The ceramic's top, from which the height is taken, is at its highest O, and 0.91 Å above the bare face's. Of the atoms in its outer 1 Å, 4 of 7 O have risen by 0.69 to 0.91 Å and 3 of 7 O have sunk by 0.23 Å. The rest have kept their heights within 0.1 Å."]}, "run_times": ["search of a film's placings with PET-MAD (115 atoms): 158 s on 16 vCPUs (AMD EPYC).", "r²SCAN+rVV10 relaxation of a slab, 5 runs (52 to 115 atoms): 41 to 760 s each on 16 vCPUs (AMD EPYC).", "r²SCAN+rVV10 levels of a slab (115 atoms): 106 s on 16 vCPUs (AMD EPYC)."]}